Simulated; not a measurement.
{"formula": "MgV3O4F4", "space_group": "Pm", "property": "magnetic ordering temperature, exchange couplings and magnons", "method": {"name": "r²SCAN+U (U = 1 eV on V) fit to collinear orders' energies, with a classical Monte Carlo", "program": "The DFT code and UppASD 6.0.2", "known_error": "On oxides and fluorides with a U it was mostly too low, and came within a quarter of the measured ordering temperature for 7 of 9 in our first test but only 1 of 11 in a second, where it gave 0.1 to 2 times the measured one, and it was far too high for a ferromagnetic iodide."}, "notes": ["These values belong to the calculated collinear order, which may well not be the real one, and another order would have others.", "The Curie–Weiss temperature is much rougher than an ordering temperature, and can have the wrong sign where couplings compete.", "A coupling's neighbours are the number of such pairs that an atom of its first site has, on average.", "With a U the couplings and magnons may still be too strong. Classical spins order too low, which can hide that in the temperature.", "An element's sites are numbered as they come in the structure.", "The remaining notes are on the crystal's structure and ground state.", "In our tests on oxides, the gap in r²SCAN with a U missed measured ones by 0.5 eV on average, and was about as often too wide as too narrow.", "r²SCAN+U can choose the wrong magnetic order, or give one to a crystal that really has none."], "caution": "Some of these results are doubtful; see the notes after them.", "values": {"curie_temperature_K": 114, "mean_field_temperature_K": 257, "curie_weiss_temperature_K": 166, "model_keeps_the_order": true, "magnon_bandwidth_meV": 190, "mean_spins_with_what_they_induce_μB": {"V1": 1.0, "V2": 2.0, "V3": 2.0}, "chief_couplings": [{"pair": "V1–V2", "distance_Å": 2.88, "neighbours": 2, "J_meV": 9.3}, {"pair": "V1–V1", "distance_Å": 3.07, "neighbours": 2, "J_meV": 7.1}, {"pair": "V2–V2", "distance_Å": 3.07, "neighbours": 2, "J_meV": 5.3}, {"pair": "V3–V3", "distance_Å": 3.07, "neighbours": 2, "J_meV": 7.9}, {"pair": "V1–V3", "distance_Å": 3.41, "neighbours": 2, "J_meV": 16.5}, {"pair": "V1–V3", "distance_Å": 3.45, "neighbours": 2, "J_meV": 7.7}]}, "structure": {"cell": {"a": 4.742, "b": 3.071, "c": 9.596, "beta": 90.17}, "sites": [["Mg", "1a", 0, 0, 0], ["V", "1a", 0.4614, 0, 0.496], ["V", "1b", 0.5051, 0.5, 0.7494], ["V", "1b", 0.9668, 0.5, 0.293], ["O", "1a", 0.1712, 0, 0.3628], ["O", "1a", 0.6814, 0, 0.6602], ["O", "1b", 0.2785, 0.5, 0.5923], ["O", "1b", 0.6573, 0.5, 0.4101], ["F", "1a", 0.3055, 0, 0.862], ["F", "1a", 0.7764, 0, 0.1754], ["F", "1b", 0.173, 0.5, 0.1025], ["F", "1b", 0.7981, 0.5, 0.9111]], "relaxed_in": "r²SCAN+U (U = 1 eV on V)", "starting_structure": "a calculated one from the Materials Project"}, "ground_state": {"method": "r²SCAN+U", "program": "dft", "energy_above_hull_meV_per_atom": 87, "magnetic_order": "ferromagnetic", "kind_of_order_is_decided_in_this_method": false}, "notes_on_the_results": {"notes": ["The couplings are from the energies of collinear orders, with the relaxed crystal held. 27 runs were made, in cells of up to 24 atoms, of which 5 are left out, for moments that changed their sizes or directions. The k-meshes have 60 to 120 points.", "They are fitted to E = −Σ J e·e over pairs of unit vectors, so a positive J favours parallel spins. There are 8 couplings, out to 5.7 Å, which take in those of longer bonds. Of the couplings, 2 are too small to tell from none, and taken as none. The fit has no separate term for 11 bonds within that reach, the shortest at 4.74 Å, so their couplings are either missing or taken in by others. The model lacks a coupling between spins two steps apart along a row of neighbours, at 6.1 Å, which no order in a merely doubled cell can show. The fit misses the energies by 1.2 meV per spin, where those energies span 37 meV per spin. So large a misfit could hide weak couplings that matter, so the results are rough.", "All of one atom's couplings add up to: V1 +81.0, V2 +29.1, V3 +64.1 meV.", "In the model this order is stable against every small turn, so no spiral, canting or other order lies lower. But the coupling that the model lacks, two steps along a row, can turn such an order into a spiral, and usually lowers the ordering temperature. So a spiral isn't ruled out for the crystal.", "In one direction its order has next to no stiffness, since its layers or chains are hardly coupled or since couplings cancel, and a lone layer or chain of such spins never quite orders. So the Monte Carlo's figure is only an estimate: the temperature at which the order spreads across the finite sample that was simulated, or across one of its layers. Whether and where the real crystal orders would depend on its anisotropy and on quantum fluctuations, which are left out.", "The magnons are from linear spin-wave theory without anisotropy, and some spins twist almost freely, at least in one direction, so no stiffness is given for the long waves.", "With the same couplings, quantum spins that all had one S would have mean-field and Curie–Weiss temperatures (S + 1)/S times as large as these classical ones. But the model's moments differ in size, and if the real spins do too, no such factor holds.", "The remaining notes are on the crystal's structure and ground state.", "The magnetic order is undecided, since the lowest states are too close to rank with confidence."]}, "run_times": {"this_property": ["r²SCAN+U single point, 23 runs (24 atoms, spin-polarised): from 15 s (72 k-points) to 48 s (60 k-points) on 16 vCPUs, summing to 9.7 min.", "r²SCAN+U single point, 4 runs (12 atoms, 120 k-points, spin-polarised): 24 to 31 s each on 4 vCPUs (AMD EPYC), summing to 1.9 min.", "UppASD, classical Heisenberg Monte Carlo temperature scan with the model's ground state and spin waves (3 spins and 9 couplings per cell, supercells of some thousands of spins): 28 s on 16 vCPUs (AMD EPYC).", "Together these used 2.8 vCPU-hours."]}}